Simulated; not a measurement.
{"formula": "TlMnSbCl6", "space_group": "P312", "property": "magnetic ordering temperature, exchange couplings and magnons", "method": {"name": "r²SCAN+U+rVV10 (U = 1.7 eV on Mn) fit to collinear orders' energies, with a classical Monte Carlo", "program": "The DFT code and UppASD 6.0.2", "known_error": "On oxides and fluorides with a U it was mostly too low, and came within a quarter of the measured ordering temperature for 7 of 9 in our first test but only 1 of 11 in a second, where it gave 0.1 to 2 times the measured one, and it was far too high for a ferromagnetic iodide."}, "notes": ["These values belong to the calculated collinear order, which may well not be the real one, and another order would have others.", "The couplings are from the energies of collinear orders, with the relaxed crystal held. 10 runs were made, in cells of up to 36 atoms. The k-meshes have 12 to 32 points.", "The Curie–Weiss temperature is much rougher than an ordering temperature, and can have the wrong sign where couplings compete.", "With the same couplings, quantum spins S would have mean-field and Curie–Weiss temperatures (S + 1)/S times as large as these classical ones.", "With a U the couplings and magnons may still be too strong. Classical spins order too low, which can hide that in the temperature.", "The values leave out spin–orbit coupling.", "The remaining notes are on the crystal's structure and ground state.", "In our tests on five chlorides and bromides, the gap in r²SCAN with a U was up to 1.5 eV too narrow.", "With spin–orbit coupling a gap in r²SCAN+U+rVV10 is usually too narrow, so it needn't be nearer the real one than the gap without.", "r²SCAN+U+rVV10 can choose the wrong magnetic order, or give one to a crystal that really has none."], "caution": "Some of these results are doubtful; see the notes after them.", "structure": {"cell": {"a": 6.774, "c": 6.724}, "sites": [["Tl", "1a", 0, 0, 0], ["Mn", "1d", "1/3", "2/3", 0.5], ["Sb", "1f", "2/3", "1/3", 0.5], ["Cl", "6l", 0.0131, 0.3805, 0.7218]], "relaxed_in": "r²SCAN+U+rVV10 (U = 1.7 eV on Mn)", "starting_structure": "a calculated one from the Alexandria database"}, "values": {"neel_temperature_K": null}, "ground_state": {"method": "r²SCAN+U+rVV10", "program": "dft", "energy_above_hull_meV_per_atom": 52, "magnetic_order": "antiferromagnetic"}, "notes_on_the_results": {"notes": ["The fit is too poor for any of the figures below to be given as a value. Such a misfit comes from couplings of more than two spins, from orbitals that are filled differently in different orders, or from longer couplings than could be fitted.", "They are fitted to E = −Σ J e·e over pairs of unit vectors, so a positive J favours parallel spins. There are 2 couplings, out to 6.8 Å, which take in those of longer bonds. The fit misses the energies by 0.07 meV per spin, where those energies span 0.63 meV per spin. The spins are Mn 5.0 μB, by the orders' net moments.", "The chief couplings in meV, each with the first atom's number of such neighbours and how their spins lie: Mn–Mn −0.13 (2 at 6.72 Å, opposed), −0.09 (6 at 6.77 Å, 67% opposed).", "All of one atom's couplings add up to: Mn +0.45 meV. In such a sum each counts as positive where it favours this order. In the model, parallel spins lie 0.64 meV per spin above this order, with the structure held.", "Cooled in UppASD, the model ends in a spiral or canted state, 0.05 meV per spin below this order. That gain is 16.9% of the cooled state's energy. In that state the Mn–Mn pairs at 6.77 Å that are parallel in this order have a mean cosine of −0.50, and the Mn–Mn pairs at 6.77 Å that are opposed in this order have a mean cosine of −0.50. The gain is under twice what the fit misses its own energies by, so it doesn't show which state is really lower.", "In a classical Monte Carlo (UppASD) the cooled state orders at 1.2 K, against 2.1 K in mean field. That state isn't the collinear order that was calculated. The Curie–Weiss temperature is −3.2 K for these classical spins."]}, "run_times": {"this_property": ["r²SCAN+U+rVV10 single point, 6 runs (spin-polarised): from 13 s (18 atoms, 24 k-points) to 26 s (36 atoms, 12 k-points) on 16 vCPUs (Intel Xeon), summing to 2.0 min.", "r²SCAN+U+rVV10 single point, 4 runs (18 atoms, spin-polarised): from 30 s (32 k-points) to 2.0 min (16 k-points) on 4 vCPUs (Intel Xeon), summing to 4.5 min.", "UppASD, classical Heisenberg Monte Carlo temperature scan with the model's ground state (2 spins and 8 couplings per cell, supercells of some thousands of spins): 21 s on 16 vCPUs (AMD EPYC).", "Together these used 56 vCPU-minutes."]}}